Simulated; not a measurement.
{"formula": "Sr4Hf3O10", "space_group": "Cmce", "property": "large polarons", "method": {"name": "r²SCAN, by Fröhlich's model and Feynman's solution of it, from the band masses, the Born charges and the vibrations at Γ", "program": "dft", "known_error": "In our tests on six simple semiconductors and halides, the electrons' coupling lay within 20% of the value that follows from measurements in five (listed by Devreese, arXiv:cond-mat/0004497) and was half of it in CuCl (whose measured phonon we took from memory), and holes, edges of d or f bands and compounds of Pb, Bi or Po weren't tested."}, "notes": ["Spin–orbit coupling is left out. Where an edge is made of the levels of Hf, other than s levels, it can change that carrier's mass severalfold, and the other values change with the mass.", "Masses are in electron masses, at the polar phonons' energy from each band edge, and α is the Fröhlich coupling. The model leaves out short-range forces, which can trap a carrier whatever its α.", "Here k is in the reciprocal vectors of the cell that is given.", "The remaining notes are on the crystal's structure and ground state.", "The gap in r²SCAN is typically 20 to 30% too narrow, by our tests."], "caution": "Some of these results are doubtful; see the notes after them.", "values": {"electron_frohlich_coupling": null, "electron_polaron_binding_meV": null, "electron_polaron_mass_m_e": null, "hole_frohlich_coupling": null, "hole_polaron_binding_meV": null, "hole_polaron_mass_m_e": null, "mean_longitudinal_polar_phonon_meV": null}, "structure": {"cell": {"a": 29.566, "b": 5.734, "c": 5.734}, "sites": [["Sr", "8d", 0.2943, 0, 0], ["Sr", "8d", 0.4303, 0, 0], ["Hf", "4a", 0, 0, 0], ["Hf", "8d", 0.141, 0, 0], ["O", "8d", 0.0702, 0, 0], ["O", "8d", 0.2114, 0, 0], ["O", "8f", 0, 0.195, 0.305], ["O", "16g", 0.1399, 0.2, 0.7]], "relaxed_in": "r²SCAN", "starting_structure": "a calculated one from the Alexandria database"}, "ground_state": {"method": "r²SCAN", "program": "dft", "energy_above_hull_meV_per_atom": 10, "magnetic_order": "none"}, "notes_on_the_results": {"notes": ["A vibration at Γ is imaginary, at 77i cm⁻¹, so the crystal would distort. That vibration's kinetic energy is 77% O and 23% Sr.", "ε∞ is 3.94. What follows is for the undistorted crystal, and leaves out any vibration that stays imaginary with the long wave's own field. By the others, 1/ε∞ − 1/ε₀, as a mean over directions, is 0.227. The longitudinal polar modes that screen most lie between 28 and 90 meV. One mean stands for them only roughly. Of all this, only ε∞ counts as a value.", "Electrons, at a point near k = (0, 0.07, 0): the conductivity mass is 0.84, and α uses ⟨√m⟩² = 0.91. Summed over the polar modes, α is 3.41, and with a mean phonon of 60 meV the length √(ħ/2mω) is 8.4 Å. The polaron is bound by 214 meV, and its mass is 2.0. With the band's anisotropy, the coupling is taken to add to the polaron's mass as α = 3.79 would in a round band. By direction and band, the masses run from about 0.51 to 1.9 or more, so one mass stands for them only roughly. None of these numbers for the electrons counts as a value, since the crystal would distort.", "Holes, at the zone-boundary point k = (1, 0, 0): the conductivity mass is 0.72, and α uses ⟨√m⟩² = 4.5. Summed over the polar modes, α is 7.43, and with a mean phonon of 61 meV the length √(ħ/2mω) is 3.7 Å. The polaron is bound by 531 meV, and its mass is 21. By direction and band, the masses run from about 1.4 to 10 or more, so one mass stands for them only roughly. The polaron's binding and mass are unsure, since so strongly coupled a carrier may well trap itself and hop, which a large polaron's model doesn't describe. None of these numbers for the holes counts as a value, since the crystal would distort, and since in some directions their band turns back short of the energy at which its mass is fitted, which can make the conductivity mass several times too light, and since in r²SCAN another valley at a point near k = (1, 0.44, 0.45), or a flat stretch of the band, lies within 0.05 eV of their edge, and the model leaves that out.", "The remaining notes are on the crystal's structure and ground state.", "Learned potentials relaxed some other structures of this formula and put them higher, and DFT didn't calculate them, so one may still be lower."]}, "run_times": {"this_property": ["r²SCAN DFPT Γ-point phonons, permittivity and Born charges with their ground state (34 atoms, 20 k-points, further k-points of its own for the field's response): 1.8 min on 16 vCPUs (AMD EPYC).", "r²SCAN single point with band energies, 4 runs (34 atoms, 20 k-points): from 12 s (bands at 15 k-points) to 56 s (bands at 98 k-points) on 16 vCPUs (AMD EPYC), summing to 1.8 min.", "Together these used 57 vCPU-minutes."]}}